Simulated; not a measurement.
{"formula": "NiFe2O4", "space_group": "Imma", "property": "the elastic constants, and the bulk, shear and Young's moduli, in HSE06", "method": {"name": "small strains in HSE06, starting from the crystal as relaxed in HSE06", "program": "dft", "run_in": "HSE06", "as_run": ["The DFT code strained the relaxed crystal in HSE06. Its stresses aren't corrected for its coarse k-mesh, since we make no such correction for a magnetic insulator."], "by_quantity": ["elastic constant C₁₁, elastic constant C₁₂, elastic constant C₁₃, elastic constant C₃₃, elastic constant C₄₄, elastic constant C₆₆: HSE06; in the model cell's axes, which needn't be the real crystal's"], "in_general": "The crystal is relaxed in HSE06, with D3 dispersion if its ground state is in HSE06+D3 or has layers, chains or molecules, and strained slightly along each independent direction, in its magnetic order. Each cell's atoms are relaxed on a coarse k-mesh, and r²SCAN's change of stress on a fine one corrects for that, except in magnetic, correlated or nearly gapless insulators. The moduli are Hill's means at 0 K. The DFT code relaxes the crystal and each strained cell's atoms, and gives the stresses. Our own scripts combine them and fit the constants.", "caveats": ["The real crystal is a cubic inverse spinel, with Ni and Fe mixed on the octahedral sites. This is an ordered model of it, in Imma, whose a and b axes lie at 45° to the cube's."]}, "notes": ["The DFT code strained the relaxed crystal in HSE06. Its stresses aren't corrected for its coarse k-mesh, since we make no such correction for a magnetic insulator."], "values": {"bulk_modulus_in_HSE06_in_GPa": 200, "shear_modulus_in_HSE06_in_GPa": 79, "Young's_modulus_in_HSE06_in_GPa": 209}, "structure": {"cell": {"a": 5.915, "b": 5.893, "c": 8.304}, "sites": [["Ni", "4a", 0, 0, 0], ["Fe", "4c", 0.25, 0.25, 0.25], ["Fe", "4e", 0, 0.25, 0.6209], ["O", "8h", 0, 0.0145, 0.2488], ["O", "8i", 0.2417, 0.25, 0.0096]], "relaxed_in": "HSE06", "starting_structure": "a calculated one from the Materials Project"}, "notes_on_the_results": {"notes": ["Elastic constants in GPa (atoms relaxed under strains of about 1%, x along a and y in the plane of a and b): C₁₁ = 325, C₁₂ = 127, C₁₃ = 152, C₂₂ = 310, C₂₃ = 164, C₃₃ = 278, C₄₄ = 89.0, C₅₅ = 93.5, C₆₆ = 63.5.", "A polycrystal, by Hill's mean: bulk modulus 200 GPa, shear modulus 79.0 GPa, Young's modulus 209 GPa, Poisson's ratio 0.33."]}, "run_times": {"this_calculation": ["HSE06 relaxation in a fixed cell for the elastic constants, 7 runs (14 atoms, 4×4×4 k-mesh, spin-polarised): from 2.4 min (3 steps) to 13 min (6 steps) on 16 vCPUs, summing to 54 min."]}}